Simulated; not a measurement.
{"formula": "MnNi3", "space_group": "I4/mmm", "property": "relaxed structure and formation energy", "method": {"name": "r²SCAN", "program": "dft", "known_error": "On magnetic metals in our tests, it missed measured formation enthalpies by 0.08 eV per atom and volumes by 2% on average. Its competing phases and elements may have used any of our builds. Put on one zero, their energies agreed within 0.13 meV per atom in nine of ten, but about one magnetic run in fifty ended in another state."}, "notes": ["A learned potential took the relaxation's first steps, and DFT finished it. No distortion of lower symmetry was looked for, except any that an order of spins or orbitals brings, so the crystal may be unstable against one.", "The hull is built from a list of measured and predicted phases of these elements, in the same method. Most of those were relaxed by a learned potential and then loosely by DFT, which in a few left the potential's cell as it was.", "In our tests the cohesive energies of 22 transition metals missed by 0.4 eV per atom on average, and a compound carries its elements' errors in proportion.", "The states at the Fermi level are averaged over about 0.1 eV.", "A label such as Ni1 counts that element's sites, in the structure's order.", "The formation energy is relative to antiferromagnetic δ-Mn (lower in r²SCAN than its usual form) and ferromagnetic fcc Ni.", "r²SCAN can give a metal moments that are too large, or that the real one lacks, and can choose the wrong order."], "structure": {"cell": {"a": 3.561, "c": 14.135}, "sites": [["Mn", "4e", 0, 0, 0.1247], ["Ni", "4c", 0, 0.5, 0], ["Ni", "4d", 0, 0.5, 0.25], ["Ni", "4e", 0, 0, 0.3745]], "relaxed_in": "r²SCAN", "before_relaxation": {"source": "a guess, made by putting other elements into another crystal's structure, and relaxing or resizing it with learned potentials", "space_group": "I4/mmm", "cell": {"a": 3.564, "c": 14.181}, "sites": [["Mn", "4e", 0, 0, 0.1241], ["Ni", "4c", 0, 0.5, 0], ["Ni", "4d", 0, 0.5, 0.25], ["Ni", "4e", 0, 0, 0.3751]]}}, "values": {"formation_energy_eV_per_atom": -0.174, "energy_above_hull_meV_per_atom": 29, "cohesive_energy_eV_per_atom": 4.47, "band_gap_eV": 0.0, "states_at_fermi_level_per_eV_per_atom": 0.62, "unenhanced_sommerfeld_coefficient_mJ_per_K2_per_mol_of_atoms": 1.46, "density_g_per_cm3": 8.56, "volume_Å3_per_atom": 11.2, "magnetic_order": "ferromagnetic", "kind_of_order_is_decided_in_this_method": true, "net_moment_μB_per_formula_unit": 5.65, "dimensions_of_bonding": 3, "is_polar": false, "nearest_neighbours_Å": {"Mn–Ni": 2.5, "Ni–Ni": 2.5}, "neighbours": {"Mn": "12 Ni (4 at 2.50, 4 at 2.51 and 4 at 2.52 Å) [cuboctahedron]", "Ni1": "4 Mn at 2.50 Å and 8 Ni (4 at 2.51 and 4 at 2.52 Å) [cuboctahedron]", "Ni2": "8 Ni (4 at 2.50 and 4 at 2.52 Å) and 4 Mn at 2.51 Å [cuboctahedron]", "Ni3": "8 Ni (4 at 2.50 and 4 at 2.51 Å) and 4 Mn at 2.52 Å [cuboctahedron]"}, "shortest_distances_of_other_pairs_Å": {"Mn–Mn": 3.52}, "lowest_mixture_of_other_formulas": [{"formula": "MnNi5", "space_group": "Cmmm", "share_of_atoms": 0.75, "formation_energy_eV_per_atom": -0.129, "structure_is_from": "Alexandria"}, {"formula": "MnNi", "space_group": "Pm-3m", "share_of_atoms": 0.25, "formation_energy_eV_per_atom": -0.292, "structure_is_from": "the Materials Project"}], "energy_above_that_mixture_meV_per_atom": -5}, "measured": ["Measured on Ni3Mn (ordered fcc, Pm-3m): band gap 0 eV (metallic, no gap).", "Measured on Ni3Mn (Cu3Au type, Pm-3m): saturation moment per atom 1.1 μB (0 K, ordered).", "Measured on MnNi3 (Cu3Au type (L1_2), Pm-3m): saturation moment per atom 1.02 μB.", "Measured on MnNi3 (Pm-3m): volume 11.60 Å³/atom (diffraction)."], "notes_on_the_results": {"notes": ["The crystal lies 29 meV per atom above another structure of this formula, a measured one (COD 1523338) in space group Pm-3m. That structure has a formation energy of −0.203 eV per atom and 11.2 Å³ per atom, and is listed with 4 atoms in its primitive cell. On its own mesh of k-points, that structure's gap is zero in r²SCAN.", "The relaxed crystal is itself among the listed phases, one built by analogy with a form of MnPd₃."]}, "run_times": {"relaxation_and_ground_state": ["The learned potential PET-OMat, first guess at the structure, which DFT may not use (8 atoms): 10 s on 4 vCPUs (AMD EPYC).", "r²SCAN single point, 10 runs (spin-polarised): from 8 s (8 atoms, 100 k-points) to 37 s (16 atoms, 196 k-points, light settings) on 4 vCPUs (AMD EPYC), summing to 3.2 min.", "r²SCAN single point, 6 runs (spin-polarised): from 14 s (16 atoms, 200 k-points, light settings) to 36 s (32 atoms, 128 k-points, light settings) on 16 vCPUs (AMD EPYC), summing to 2.5 min.", "r²SCAN relaxation, 2 runs (spin-polarised): 12 s (8 atoms, 512 k-points, 6 steps) and 42 s (16 atoms, 256 k-points, 8 steps) on 16 vCPUs (AMD EPYC).", "r²SCAN single point with band energies (8 atoms, 1,125 k-points, bands at 223 k-points, spin-polarised): 14 s on 16 vCPUs (AMD EPYC).", "Together these used 71 vCPU-minutes."]}}